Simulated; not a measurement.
{"reaction": "[Hf(OH)₄(H₂O)₂] + C₂H₈O₇P₂ ⇌ [Hf(C₂H₅O₇P₂)(OH)(H₂O)₃] + 2 H₂O", "what": "Exchange of hydroxide, oxide or water for C₂H₈O₇P₂, to give Hf(IV) with 1 × 1-hydroxyethane-1,1-diphosphonate, at a net charge of 0", "ligand": {"name": "1-hydroxyethane-1,1-diphosphonate", "as_a_neutral_molecule": "C₂H₈O₇P₂", "SMILES_without_its_movable_protons,_and_with_its_donors_numbered": "[O-:1]P([O-:2])(=[O:3])C(C)([O-:7])P([O-:4])([O-:5])=[O:6]"}, "about": "An equilibrium in water at 25 °C and infinite dilution, of the sort that decides what wet etches, cleans and polishes dissolve and keep in solution. A complex here has one central atom, and is given in its lowest form found, with whatever number of bound waters that has. Ions and ligands are crossed to fill series, so many of these species would really precipitate, polymerise or react further, or form too slowly to be seen, and none of that is considered.", "series": ["Exchange of hydroxide, oxide or water for C₂H₈O₇P₂, to give M(IV) with 1 × 1-hydroxyethane-1,1-diphosphonate, at a net charge of 0", "Exchange of hydroxide, oxide or water for L, with a charge of 0, to give Hf(IV) with 1 × L, at a net charge of 0", "Exchange of hydroxide, oxide or water for C₂H₈O₇P₂, to give Hf(IV) with n × 1-hydroxyethane-1,1-diphosphonate, at a net charge of 0", "Exchange of hydroxide, oxide or water for C₂H₈O₇P₂, to give Hf(IV) with 1 × 1-hydroxyethane-1,1-diphosphonate, at a net charge of q"], "method": {"solvent": "There are two models of the water, both inside a continuum. The fuller one gives each solute 12 explicit outer waters, beyond any that are bound to its centre. The other has no outer waters. The continuum has no hydrogen bonds, and hydrates small or highly charged ions too weakly, so without outer waters a reaction that neutralises charge is often too favourable by many powers of ten.", "structures": "The learned potential OrbMol-v2, with a cheap continuum and corrections from DFT, searched the number of bound waters, the donors, the protons' places, the shape and the conformation. The lowest forms were then relaxed in B3LYP-D4 by PySCF, in C-PCM water with SMD's radii, with def2-SVP on H to F, def2-TZVP on heavier atoms (less the main groups' f functions), and diffuse functions on N, chalcogens and halogens. They were ranked by their free energy in ωB97M-V, the main method, less 8 kJ/mol for each bound water, which is our estimate of its gain from outer waters. The lowest was given outer waters, as were any close second and any likely form with one or two more bound waters, which may last only among outer ones. The lowest of those was then taken, by that method and the potential's vibrations, or by DFT's own where those were in doubt. It's used in every method. The model with no outer waters uses the form from which that cluster was begun, which needn't be its own lowest. Except under its clusters, a species is described below as it is with no outer waters.", "outer_waters": "The learned potential searched about 250 arrangements of the outer waters on that form, and B3LYP-D4 relaxed the whole of the likeliest cluster in which the solute keeps its protons and ligands. Its vibrations are from one-sided differences of DFT's forces, less the potential's estimate of their anharmonic error. A solute X has the chemical potential of X(H₂O)₁₂, less that of (H₂O)₁₂ at a twelfth of the liquid's concentration. One minimum so stands for the liquid's many arrangements. Bound waters may come off as it relaxes, which leaves more than 12 outer ones, and those further ones are subtracted at water's own chemical potential. The solute's conformation isn't searched again among the waters, so it may keep an inner hydrogen bond that they would really open. A free ligand, or an ion with only water's ligands, usually has the mean of two or three independent searches. Any CCSD(T) value with outer waters is ωB97M-V's, plus what CCSD(T) changes in the reaction without them, in which each proton is for this counted as H₃O⁺ less H₂O. There is none if a species has another form among the waters.", "free_energies": "All methods share the terms for nuclear motion: a rigid rotor with B3LYP-D4's unscaled harmonic vibrations, from differences of its forces, with Grimme's free-rotor entropy for modes under about 100 cm⁻¹. Small imaginary wavenumbers, which waters' nearly free turns often give, count as real. The terms include the spin's multiplicity and the symmetry number, which for a complex and its clusters is that of its donors on the nearest ideal polyhedron, halved if it's chiral and its ligand isn't. A linear complex has the whole molecule's, if that is larger. Other forms, conformers and orbital degeneracy aren't counted. Solutes are at 1 mol/L, and water is the pure liquid.", "stand_ins": "So it searched again, with a closed-shell element standing in for the centre, for the outer waters of [Hf(OH)₄(H₂O)₂], and for the outer waters of [Hf(C₂H₅O₇P₂)(OH)(H₂O)₃]. DFT relaxed both results with the real element, and the second was taken if it was clearly lower or a new form.", "open_forms": "Where one of the free ligand's lowest forms was closed by a hydrogen bond from an acidic OH, its open conformers were searched too, and the lowest was also given outer waters, unless it lay far higher.", "energies": "Final energies are single points by PySCF, in the def2-TZVPD basis with density fitting, in SMD's continuum of water at 25 °C, with SMD18's radii for Br and I and at least 2 Å for each metal. Elements past Kr have def2's scalar-relativistic core potentials, and there is no other relativity, no spin–orbit coupling and no counterpoise correction. The second continuum is C-PCM, with 1.2 times the van der Waals radii (1.32 Å for H, and at least 2.4 Å for metals) and no surface tensions. The values in a vacuum are on the same structures. There most ions with two or more negative charges don't bind their last electrons, which only the basis holds in.", "water": "With outer waters, a water molecule's chemical potential is the step from (H₂O)₁₂ to (H₂O)₁₃, by the means of about 16 searches of each. Without them, it's that of one molecule in the continuum, at 55.34 mol/L.", "properties": "Charges, spins and Wiberg's bond orders are of ωB97M-V's orbitals in SMD, in intrinsic atomic orbitals that are built on the free atoms' Hartree–Fock orbitals. The frontier levels are that calculation's too, where the lowest empty one is often a diffuse state, and the dipole is about the centre of mass.", "tests": "Of 464 species that were searched again with twice the starts, 13 came out over 14 kJ/mol lower with outer waters, which is 2.5 powers of ten in a constant, and 13 as much higher. The largest fall was 25 kJ/mol. Of 925 searches of outer waters on ions that had several, 1 ended over 25 kJ/mol above their middle one, or the lower of two. Such a stray is left out, but wouldn't be noticed in a complex with a ligand, which nearly always has only one. In 189 reactions with no outer waters, ωB97M-V/def2-QZVPPD was 2.9 kJ/mol from the main method on average (4.2% of their free energies' mean size). In 189 reactions with no outer waters, ωB97M-V by Psi4 was 0.9 kJ/mol from the main method on average (1.3% of their free energies' mean size).", "runs": "The runs below include those on rival forms, whose warnings needn't apply to the forms that are used."}, "results": [{"model": "with 12 outer waters", "equation": "[Hf(OH)₄(H₂O)₂] + C₂H₈O₇P₂ ⇌ [Hf(C₂H₅O₇P₂)(OH)(H₂O)₃] + 2 H₂O", "known_error": "We found too few measured constants of this sort to check it. As a rough guide, this is the check of our binding constants. Against 553 binding constants that were measured, or follow from measured constants, ωB97M-V's values with 12 outer waters were 2.5 powers of ten off on average (50% of their mean size), with a mean error of +1.8.", "scatter": "Independent searches of one solute's outer waters scatter by about 6 kJ/mol, which here is a standard deviation of about 1.3 in the value.", "log₁₀ K of exchange": {"ωB97M-V": 16.9, "PBE0-D3(BJ)": 14.6, "r²SCAN-D4": 13.5}, "agreement": "The 3 methods agree in sign, and span 3.4, or 20% of ωB97M-V's value. They share the structures and the model of the water, whose errors aren't in that spread."}, {"model": "with no outer waters", "equation": "[Hf(OH)₄(H₂O)₂] + C₂H₈O₇P₂ ⇌ [Hf(C₂H₅O₇P₂)(OH)(H₂O)₃] + 2 H₂O", "known_error": "We found too few measured constants of this sort to check it. As a rough guide, this is the check of our binding constants. Against 553 binding constants that were measured, or follow from measured constants, ωB97M-V's values with no outer waters were 9.3 powers of ten off on average (185% of their mean size), with a mean error of +9.3.", "log₁₀ K of exchange": {"ωB97M-V": 19.4, "PBE0-D3(BJ)": 18.2, "r²SCAN-D4": 17.8, "LC-ωPBE-D3(BJ)": 20.4}, "agreement": "The 4 methods agree in sign, and span 2.6, or 13% of ωB97M-V's value. They share the structures and the model of the water, whose errors aren't in that spread.", "in_another_continuum": {"ωB97M-V in C-PCM": 17.8}}], "free_energy's_parts_kJ_per_mol": {"ωB97M-V energy in a vacuum": -65.1, "ωB97M-V SMD solvation": -64.0, "B3LYP-D4 nuclear motion, with spin and symmetry": 18.5, "total with no outer waters": -110.6, "ωB97M-V change to the model with outer waters": 14.1, "total with 12 outer waters": -96.5}, "species": [{"species": "[Hf(OH)₄(H₂O)₂]", "spin": "singlet", "coordination_number": 6, "shape": "distorted octahedral", "opposite_each_other": ["H₂O and OH", "H₂O and OH", "OH and OH"], "bonds_to_the_centre": [{"donor": "OH", "B3LYP-D4_lengths_Å": [2.021, 2.024, 2.038, 2.04], "ωB97M-V_bond_orders": [0.82, 0.81, 0.76, 0.76]}, {"donor": "H₂O", "B3LYP-D4_lengths_Å": [2.356, 2.368], "ωB97M-V_bond_orders": [0.29, 0.28]}], "ωB97M-V_charges_e": {"Hf": 1.69, "H₂O, on average": 0.17, "OH, on average": -0.51}, "most_positive_proton": {"on": "O", "ωB97M-V_charge_e": 0.435, "B3LYP-D4_bond_length_Å": 0.971}, "ωB97M-V_levels_eV": {"highest filled": -10.552, "lowest empty": 0.599}, "ωB97M-V_dipole_D": 15.72, "ωB97M-V_SMD_solvation_energy_kJ_per_mol": -217.2, "B3LYP-D4_zero_point_energy_kJ_per_mol": 253.5, "symmetry_number": 2, "searched": {"relaxations by the learned potential": 264, "constitutions ranked by DFT": 9, "forms that DFT began to relax": 6}, "other_forms": [{"form": "[Hf(OH)₄(H₂O)]", "spin": "singlet", "shape": "trigonal bipyramidal", "donors": {"OH": 4, "H₂O": 1}, "free_energy_above_it_with_no_outer_waters_kJ_per_mol": {"ωB97M-V": 10.7, "PBE0-D3(BJ)": 4.7, "r²SCAN-D4": 11.2, "LC-ωPBE-D3(BJ)": 7.1}}], "its_clusters_with_outer_waters": [{"hydrogen_bonds_given_to_the_outer_waters": 7, "hydrogen_bonds_taken_from_them": 5, "ωB97M-V_charge_on_them_e": 0.03, "B3LYP-D4_bonds_to_the_centre_Å": {"OH": [1.998, 2.036, 2.067, 2.097], "H₂O": [2.283, 2.369]}, "ωB97M-V_chemical_potential_less_that_with_no_outer_waters_kJ_per_mol": -18.2}, {"hydrogen_bonds_given_to_the_outer_waters": 8, "hydrogen_bonds_taken_from_them": 5, "ωB97M-V_charge_on_them_e": 0.0, "B3LYP-D4_bonds_to_the_centre_Å": {"OH": [2.013, 2.021, 2.071, 2.114], "H₂O": [2.293, 2.334]}, "ωB97M-V_chemical_potential_less_that_with_no_outer_waters_kJ_per_mol": -17.4}, {"hydrogen_bonds_given_to_the_outer_waters": 6, "hydrogen_bonds_taken_from_them": 4, "ωB97M-V_charge_on_them_e": 0.13, "B3LYP-D4_bonds_to_the_centre_Å": {"OH": [2.0, 2.057, 2.061, 2.087], "H₂O": [2.28, 2.326]}, "ωB97M-V_chemical_potential_less_that_with_no_outer_waters_kJ_per_mol": -18.5}]}, {"species": "C₂H₈O₇P₂", "spin": "singlet", "the_ligands'_movable_protons_are_on": {"phosphoryl O": 4, "alcohol O": 1}, "conformation": "closed by a hydrogen bond from an acidic OH to another of its oxygens", "most_positive_proton": {"on": "O", "ωB97M-V_charge_e": 0.451, "B3LYP-D4_bond_length_Å": 0.976}, "ωB97M-V_most_negative_donor's_charge_e": -1.05, "ωB97M-V_levels_eV": {"highest filled": -10.23, "lowest empty": 0.71}, "ωB97M-V_dipole_D": 6.48, "ωB97M-V_SMD_solvation_energy_kJ_per_mol": -87.7, "B3LYP-D4_zero_point_energy_kJ_per_mol": 336.8, "symmetry_number": 1, "searched": {"relaxations by the learned potential": 528, "constitutions ranked by DFT": 3, "forms that DFT began to relax": 8}, "other_forms": [{"form": "C₂H₈O₇P₂", "spin": "singlet", "the_ligands'_movable_protons_are_on": {"phosphoryl O": 4, "alcohol O": 1}, "free_energy_above_it_with_no_outer_waters_kJ_per_mol": {"ωB97M-V": 6.8, "PBE0-D3(BJ)": 8.3, "r²SCAN-D4": 8.7, "LC-ωPBE-D3(BJ)": 6.3}}], "its_clusters_with_outer_waters": [{"hydrogen_bonds_given_to_the_outer_waters": 4, "hydrogen_bonds_taken_from_them": 5, "ωB97M-V_charge_on_them_e": 0.27, "ωB97M-V_chemical_potential_less_that_with_no_outer_waters_kJ_per_mol": -46.1}, {"hydrogen_bonds_given_to_the_outer_waters": 4, "hydrogen_bonds_taken_from_them": 6, "ωB97M-V_charge_on_them_e": 0.22, "ωB97M-V_chemical_potential_less_that_with_no_outer_waters_kJ_per_mol": -39.7}, {"hydrogen_bonds_given_to_the_outer_waters": 5, "hydrogen_bonds_taken_from_them": 7, "ωB97M-V_charge_on_them_e": 0.28, "ωB97M-V_chemical_potential_less_that_with_no_outer_waters_kJ_per_mol": -45.6}]}, {"species": "[Hf(C₂H₅O₇P₂)(OH)(H₂O)₃]", "spin": "singlet", "coordination_number": 7, "shape": "pentagonal bipyramidal", "opposite_each_other": ["OH and phosphoryl O of C₂H₅O₇P₂"], "bonds_to_the_centre": [{"donor": "phosphoryl O of C₂H₅O₇P₂", "B3LYP-D4_lengths_Å": [2.16, 2.173, 2.188], "ωB97M-V_bond_orders": [0.47, 0.52, 0.5]}, {"donor": "OH", "B3LYP-D4_lengths_Å": [1.942], "ωB97M-V_bond_orders": [1.01]}, {"donor": "H₂O", "B3LYP-D4_lengths_Å": [2.256, 2.276, 2.283], "ωB97M-V_bond_orders": [0.37, 0.36, 0.36]}], "ωB97M-V_charges_e": {"Hf": 1.7, "C₂H₅O₇P₂": -1.94, "OH": -0.36, "H₂O, on average": 0.2}, "the_ligands'_movable_protons_are_on": {"alcohol O": 1, "phosphoryl O": 1}, "most_positive_proton": {"on": "O", "ωB97M-V_charge_e": 0.448, "B3LYP-D4_bond_length_Å": 0.972}, "ωB97M-V_levels_eV": {"highest filled": -9.664, "lowest empty": 0.528}, "ωB97M-V_dipole_D": 24.88, "ωB97M-V_SMD_solvation_energy_kJ_per_mol": -307.3, "B3LYP-D4_zero_point_energy_kJ_per_mol": 484.6, "symmetry_number": 1, "searched": {"relaxations by the learned potential": 924, "constitutions ranked by DFT": 94, "forms that DFT began to relax": 15}, "other_forms": [{"form": "[Hf(C₂H₅O₇P₂)(OH)(H₂O)₄]", "spin": "singlet", "shape": "dodecahedral", "donors": {"phosphoryl O of C₂H₅O₇P₂": 3, "H₂O": 4, "OH": 1}, "the_ligands'_movable_protons_are_on": {"phosphoryl O": 1, "alcohol O": 1}, "free_energy_above_it_with_no_outer_waters_kJ_per_mol": {"ωB97M-V": 5.3, "PBE0-D3(BJ)": 11.1, "r²SCAN-D4": 3.6, "LC-ωPBE-D3(BJ)": 11.3}}, {"form": "[Hf(C₂H₆O₇P₂)(OH)₂(H₂O)]", "spin": "singlet", "shape": "octahedral", "donors": {"phosphoryl O of C₂H₆O₇P₂": 2, "alcohol OH of C₂H₆O₇P₂": 1, "H₂O": 1, "OH": 2}, "the_ligands'_movable_protons_are_on": {"phosphoryl O": 2, "alcohol O, bound to the centre": 1}, "free_energy_above_it_with_no_outer_waters_kJ_per_mol": {"ωB97M-V": 3.4, "PBE0-D3(BJ)": -5.7, "r²SCAN-D4": 2.5, "LC-ωPBE-D3(BJ)": -3.2}}], "B3LYP-D4_harmonic_wavenumbers_cm⁻¹": "56 62 85 100 122 128 140 154 162 165 180 183 198 207 218 221 227 231 250 253 271 296 307 310 314 325 329 335 339 351 385 394 394 408 410 444 480 508 533 537 580 602 616 628 637 648 788 836 870 916 944 949 972 1009 1077 1116 1127 1176 1212 1318 1387 1433 1446 1563 1576 1601 3043 3128 3146 3418 3730 3732 3732 3734 3782 3807 3813 3908", "B3LYP-D4_atoms_Å": "Hf 0.000 0.000 0.000; O 1.405 -1.262 -1.104; P 1.116 -0.645 -2.513; O 0.359 0.638 -2.046; O 2.268 -0.482 -3.437; C -0.207 -1.743 -3.230; C -0.372 -1.546 -4.732; O 0.153 -3.113 -2.995; P -1.798 -1.406 -2.333; O -1.427 -1.388 -0.839; O -2.717 -2.684 -2.614; O -2.530 -0.190 -2.797; H 0.562 -1.815 -5.246; H -0.612 -0.500 -4.964; H -1.183 -2.184 -5.116; O 1.102 1.339 0.874; O -1.457 0.082 1.747; O -1.666 1.434 -0.617; O 0.668 -1.659 1.375; H 0.478 -3.206 -2.083; H -2.300 -3.538 -2.401; H 1.574 2.047 1.321; H -2.195 -0.551 1.750; H -1.095 0.090 2.650; H -2.369 1.565 0.040; H -2.109 1.097 -1.434; H 0.062 -2.049 2.026; H 1.122 -2.393 0.927", "forms_compared_with_outer_waters": {"about": "Each is from its own search, and as DFT left it. Their free energies are by ωB97M-V and the learned potential's vibrations, and are unsure by about 10 kJ/mol. ", "forms": [{"form": "[Hf(C₂H₅O₇P₂)(OH)(H₂O)₃]", "spin": "singlet", "shape": "pentagonal bipyramidal", "donors": {"phosphoryl O of C₂H₅O₇P₂": 3, "OH": 1, "H₂O": 3}, "the_ligands'_movable_protons_are_on": {"alcohol O": 1, "phosphoryl O": 1}, "free_energy_kJ_per_mol": 0}, {"form": "[Hf(C₂H₅O₇P₂)(OH)(H₂O)₄]", "spin": "singlet", "shape": "dodecahedral", "donors": {"phosphoryl O of C₂H₅O₇P₂": 3, "H₂O": 4, "OH": 1}, "the_ligands'_movable_protons_are_on": {"phosphoryl O": 1, "alcohol O": 1}, "free_energy_kJ_per_mol": 8}]}, "its_clusters_with_outer_waters": [{"hydrogen_bonds_given_to_the_outer_waters": 6, "hydrogen_bonds_taken_from_them": 7, "ωB97M-V_charge_on_them_e": 0.14, "B3LYP-D4_bonds_to_the_centre_Å": {"phosphoryl O of C₂H₅O₇P₂": [2.143, 2.187, 2.206], "OH": [2.038], "H₂O": [2.2, 2.226, 2.229]}, "ωB97M-V_chemical_potential_less_that_with_no_outer_waters_kJ_per_mol": -65.8}], "the_first_cluster's_B3LYP-D4_atoms_Å": "Hf 0.000 0.000 0.000; O 1.589 -0.797 -1.306; P 1.050 -0.172 -2.631; O 0.033 0.831 -2.023; O 2.065 0.366 -3.583; C 0.076 -1.551 -3.388; C -0.285 -1.271 -4.843; O 0.910 -2.717 -3.362; P -1.476 -1.876 -2.397; O -1.179 -1.535 -0.921; O -1.704 -3.435 -2.491; O -2.670 -1.162 -2.958; H 0.636 -1.177 -5.436; H -0.856 -0.337 -4.931; H -0.889 -2.092 -5.256; O 1.200 1.321 0.985; O -1.220 -0.400 1.822; O -1.642 1.454 -0.176; O 0.970 -1.645 1.145; H 1.284 -2.831 -2.472; H -1.050 -3.987 -1.939; H 1.373 2.214 0.651; H -2.195 -0.602 1.725; H -1.093 0.299 2.516; H -2.358 1.602 0.499; H -2.063 1.548 -1.075; H 0.441 -1.978 1.885; H 1.445 -2.423 0.728; O -2.936 1.514 -2.531; H -2.543 2.033 -3.248; H -2.821 0.562 -2.784; O -5.240 1.733 -1.003; H -4.487 1.808 -1.629; H -4.834 1.909 -0.129; O -3.807 -0.889 1.538; H -4.121 -1.042 0.602; H -4.206 -1.582 2.084; O -1.820 -3.596 0.931; H -1.677 -2.788 0.394; H -1.515 -3.360 1.819; O 4.051 -1.585 -0.524; H 3.238 -1.252 -0.973; H 4.072 -1.022 0.283; O 3.729 0.281 1.575; H 2.825 0.633 1.388; H 3.670 -0.088 2.469; O -3.765 1.822 1.421; H -3.918 0.892 1.708; H -3.743 2.361 2.226; O -4.727 -1.034 -0.982; H -4.032 -1.110 -1.672; H -5.013 -0.092 -1.025; O 1.252 1.979 -5.671; H 1.550 1.416 -4.918; H 1.684 2.833 -5.524; O -0.147 -4.787 -0.896; H -0.664 -4.518 -0.100; H 0.732 -4.379 -0.760; O 2.324 -3.624 0.014; H 3.092 -3.028 -0.189; H 2.658 -4.279 0.646; O -0.323 1.640 3.315; H 0.357 1.646 2.601; H 0.157 1.407 4.124"}], "run_times": ["a search by a learned potential (OrbMol-v2, with a cheap continuum), with single points by B3LYP-D4 in C-PCM water in PySCF, 2 runs (3 to 18 atoms): 18 to 164 s each on 8 vCPUs (AMD EPYC).", "relaxation of the likeliest forms by B3LYP-D4 in C-PCM water, in PySCF, 3 runs (18 to 19 atoms): 291 to 489 s each on 8 vCPUs (AMD EPYC, Intel Xeon).", "a search by a learned potential (OrbMol-v2, with a cheap continuum), with single points and forces by B3LYP-D4 in C-PCM water in PySCF (21 atoms): 214 s on 8 vCPUs (AMD EPYC).", "relaxation of the likeliest forms by B3LYP-D4 in C-PCM water, in PySCF (3 atoms): 17 s on 4 vCPUs (AMD EPYC).", "vibrations by B3LYP-D4 in C-PCM water, in PySCF, 2 runs (3 to 12 atoms): 5 to 464 s each on 4 vCPUs (AMD EPYC).", "def2-TZVPD single points in PySCF, in four functionals in SMD water, and in ωB97M-V also in C-PCM and a vacuum, 9 runs (3 to 19 atoms): 11 to 693 s each on 4 vCPUs (AMD EPYC).", "vibrations by B3LYP-D4 in C-PCM water, in PySCF, 4 runs (15 to 25 atoms): 211 to 1,428 s each on 16 vCPUs (AMD EPYC, Intel Xeon).", "a search for forms with more bound waters by a learned potential (OrbMol-v2, with a cheap continuum), with single points by B3LYP-D4 in C-PCM water in PySCF (21 atoms): 96 s on 8 vCPUs (AMD EPYC).", "a search of outer waters by a learned potential (OrbMol-v2, with a cheap continuum), 11 runs (51 to 67 atoms): 575 to 1,393 s each on 32 vCPUs (AMD EPYC, Intel Xeon).", "relaxation with outer waters by B3LYP-D4 in C-PCM water, in PySCF, 12 runs (51 to 55 atoms): 637 to 1,291 s each on 16 vCPUs (AMD EPYC, Intel Xeon).", "a search of outer waters by a learned potential (OrbMol-v2, with a cheap continuum), with a closed-shell stand-in for the centre, 5 runs (51 to 67 atoms): 645 to 2,793 s each on 32 vCPUs (AMD EPYC, Intel Xeon).", "vibrations with outer waters by B3LYP-D4 in C-PCM water, in PySCF, 20 runs (51 to 64 atoms): 1,506 to 3,341 s each on 32 vCPUs (AMD EPYC, Intel Xeon).", "def2-TZVPD single points in PySCF, in three functionals in SMD water, 3 runs (51 atoms): 943 to 1,152 s each on 16 vCPUs (AMD EPYC, Intel Xeon).", "a search by a learned potential (OrbMol-v2, with a cheap continuum), with single points by B3LYP-D4 in C-PCM water in PySCF, 2 runs (19 to 37 atoms): 160 to 1,073 s each on 16 vCPUs (AMD EPYC).", "a search by a learned potential (OrbMol-v2, with a cheap continuum), with single points and forces by B3LYP-D4 in C-PCM water in PySCF, 3 runs (19 to 37 atoms): 192 to 1,846 s each on 16 vCPUs (AMD EPYC, Intel Xeon).", "def2-TZVPD single points in PySCF, in three functionals in SMD water, 7 runs (55 to 64 atoms): 689 to 1,727 s each on 32 vCPUs (AMD EPYC, Intel Xeon).", "relaxation of the likeliest forms by B3LYP-D4 in C-PCM water, in PySCF, 3 runs (28 to 34 atoms): 351 to 1,169 s each on 16 vCPUs (AMD EPYC, Intel Xeon).", "def2-TZVPD single points in PySCF, in four functionals in SMD water, and in ωB97M-V also in C-PCM and a vacuum, 7 runs (25 to 31 atoms): 788 to 1,507 s each on 8 vCPUs (AMD EPYC, Intel Xeon).", "def2-TZVPD single points in PySCF, in four functionals in SMD water, and in ωB97M-V also in C-PCM and a vacuum (34 atoms): 1,089 s on 16 vCPUs (Intel Xeon).", "vibrations by B3LYP-D4 in C-PCM water, in PySCF, 2 runs (28 to 31 atoms): 924 to 1,436 s each on 32 vCPUs (Intel Xeon).", "relaxation with outer waters by B3LYP-D4 in C-PCM water, in PySCF, 4 runs (64 to 67 atoms): 994 to 1,937 s each on 32 vCPUs (AMD EPYC, Intel Xeon).", "def2-TZVPD single points in PySCF, in three functionals in SMD water (67 atoms): 967 s on 60 vCPUs (Intel Xeon)."]}